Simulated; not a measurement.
{"formula": "Rb4Ag2BiAs", "space_group": "Amm2", "property": "effective masses", "method": {"name": "r²SCAN+rVV10 without spin–orbit coupling or phonons, as the bare bands' conductivity masses, averaged over each edge's carriers at 300 K", "program": "The DFT code and BoltzTraP2 26.3.1"}, "notes": ["A carrier's mass is the harmonic mean over directions.", "The distance to the next band is the least at one k-point, among the states within 0.1 eV of the edge.", "Spin–orbit coupling on its heavy atoms can change the masses markedly.", "Coordinates of k are in the reciprocal axes of the conventional cell.", "The remaining notes are on the crystal's structure and ground state.", "The gap in r²SCAN+rVV10 is typically 20 to 30% too narrow, by our tests.", "With spin–orbit coupling a gap in r²SCAN+rVV10 is usually too narrow, so it needn't be nearer the real one than the gap without."], "caution": "Some of these results are doubtful; see the notes after them.", "structure": {"cell": {"a": 6.39, "b": 10.737, "c": 8.242}, "sites": [["Rb", "4d", 0, 0.1637, 0], ["Rb", "4e", 0.5, 0.1773, 0.2958], ["Ag", "4c", 0.2684, 0, 0.6716], ["Bi", "2a", 0, 0, 0.4085], ["As", "2b", 0.5, 0, 0.9218]], "relaxed_in": "r²SCAN+rVV10", "starting_structure": "a calculated one from the Open Quantum Materials Database"}, "values": {"electron_mass_mₑ": 0.27, "electron_masses_by_direction_mₑ": {"along a": 0.23, "along c": 0.28, "along b": 0.3}, "electron_density_of_states_mass_mₑ": 0.26, "effective_density_of_conduction_states_at_300_K_per_cm3": 3.3e+18, "conduction_bottom_at": "Γ", "distance_to_the_next_conduction_band_eV": 0.14, "hole_mass_mₑ": 3.4, "hole_masses_by_direction_mₑ": {"along c": 2.2, "along a": 3.1, "along b": 8.4}, "hole_density_of_states_mass_mₑ": 7.7, "effective_density_of_valence_states_at_300_K_per_cm3": 5.3e+20, "valence_top_at": "near k = (0.19, 0, 0)", "distance_to_the_next_valence_band_eV": 0.09}, "ground_state": {"method": "r²SCAN+rVV10", "program": "dft", "energy_above_hull_meV_per_atom": 7, "magnetic_order": "none"}, "notes_on_the_results": {"notes": ["The valence band comes within 0.02 eV of its top at Γ too."], "on_the_method": {"known_error": "We have no test on bands as narrow as its holes', whose masses depend strongly on the functional, and whose real carriers often hop as small polarons."}}, "run_times": {"this_property": ["r²SCAN+rVV10 single point with band energies, 2 runs (8 atoms, 36 k-points): 14 s (bands at 1 k-point) and 26 s (bands at 39 k-points) on 4 vCPUs (Intel Xeon).", "r²SCAN+rVV10 single point with band energies, 5 runs (8 atoms, 36 k-points): from 23 s (bands at 221 k-points) to 28 s (bands at 320 k-points) on 16 vCPUs (Intel Xeon), summing to 2.1 min.", "BoltzTraP2, band interpolation and Boltzmann transport (8 atoms, 6 bands, 714 irreducible k-points): 16 s on 4 vCPUs (AMD EPYC).", "Together these used 38 vCPU-minutes."]}}